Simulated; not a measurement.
{"formula": "CuAlOSe", "space_group": "P4/nmm", "property": "shifts of the vibrations at Γ with pressure", "method": {"name": "harmonic modes at Γ, from force constants by perturbation theory in r²SCAN, in cells with 2% less and more volume, with the shape and atoms relaxed", "program": "The DFT code, with our own scripts for the modes and their slopes", "known_error": "In our only test on a metal, Sb, the slope was nearly twice the measured one, while in 14 insulators without moments, half of 62 measured slopes, all under 10 cm⁻¹ per GPa, were met within 0.4."}, "notes": ["A Grüneisen parameter is −d ln ν/d ln V, and a slope is that times the frequency over the bulk modulus, both at zero pressure and 0 K.", "A line whose frequency is imaginary or zero is given no shift.", "In our tests, two codes' Grüneisen parameters differed by up to 0.15 for lines above 170 cm⁻¹, and mostly by up to 0.4 for those from 90 to 150, and none under 90 was compared. For a line near 90 cm⁻¹ that pressure softens fast, they were −5.9 and −4.4.", "A negative frequency is an imaginary one.", "The k-points can move a metal's low modes far: in our tests a denser mesh raised one by half in one metal, and made a large imaginary one real in another.", "The remaining notes are on the crystal's structure and ground state.", "r²SCAN puts Cu's and Ag's filled d levels too high, so such a compound's gap is typically 0.6 to 1.1 eV too narrow, and can close."], "caution": "Some of these results are doubtful; see the notes after them.", "values": {"highest_mode_slope_cm-1_per_GPa": null, "highest_mode_gruneisen_parameter": null, "least_gruneisen_parameter_of_modes_from_50_cm-1": null, "modes": [{"frequency_cm-1": -115, "symmetry": "Eu", "allowed_in": "infrared", "gruneisen_parameter": null, "slope_cm-1_per_GPa": null, "kinetic_energy_and_motion": "Al 49%, Se 30%, O 21%"}, {"frequency_cm-1": 54, "symmetry": "Eg", "allowed_in": "Raman", "gruneisen_parameter": null, "slope_cm-1_per_GPa": null, "kinetic_energy_and_motion": "Se 97%"}, {"frequency_cm-1": 84, "symmetry": "Eu", "allowed_in": "infrared", "gruneisen_parameter": null, "slope_cm-1_per_GPa": null, "kinetic_energy_and_motion": "Cu 65%, Se 27%"}, {"frequency_cm-1": 87, "symmetry": "B1g", "allowed_in": "Raman", "gruneisen_parameter": null, "slope_cm-1_per_GPa": null, "kinetic_energy_and_motion": "Cu 100%"}, {"frequency_cm-1": 107, "symmetry": "A2u", "allowed_in": "infrared", "gruneisen_parameter": null, "slope_cm-1_per_GPa": null, "kinetic_energy_and_motion": "Al 70%, Se 27%"}, {"frequency_cm-1": 184, "symmetry": "A2u", "allowed_in": "infrared", "gruneisen_parameter": null, "slope_cm-1_per_GPa": null, "kinetic_energy_and_motion": "Cu 64%, Se 21%"}, {"frequency_cm-1": 186, "symmetry": "A1g", "allowed_in": "Raman", "gruneisen_parameter": null, "slope_cm-1_per_GPa": null, "kinetic_energy_and_motion": "Se 100%"}, {"frequency_cm-1": 199, "symmetry": "Eg", "allowed_in": "Raman", "gruneisen_parameter": null, "slope_cm-1_per_GPa": null, "kinetic_energy_and_motion": "Cu 97%"}, {"frequency_cm-1": 295, "symmetry": "Eg", "allowed_in": "Raman", "gruneisen_parameter": null, "slope_cm-1_per_GPa": null, "kinetic_energy_and_motion": "Al 96%"}, {"frequency_cm-1": 322, "symmetry": "B1g", "allowed_in": "Raman", "gruneisen_parameter": null, "slope_cm-1_per_GPa": null, "kinetic_energy_and_motion": "O 100%"}, {"frequency_cm-1": 393, "symmetry": "A1g", "allowed_in": "Raman", "gruneisen_parameter": null, "slope_cm-1_per_GPa": null, "kinetic_energy_and_motion": "Al 100%"}, {"frequency_cm-1": 421, "symmetry": "A2u", "allowed_in": "infrared", "gruneisen_parameter": null, "slope_cm-1_per_GPa": null, "kinetic_energy_and_motion": "O 77%; stretches Al–O"}, {"frequency_cm-1": 442, "symmetry": "Eu", "allowed_in": "infrared", "gruneisen_parameter": null, "slope_cm-1_per_GPa": null, "kinetic_energy_and_motion": "O 67%, Al 32%; stretches Al–O"}, {"frequency_cm-1": 664, "symmetry": "Eg", "allowed_in": "Raman", "gruneisen_parameter": null, "slope_cm-1_per_GPa": null, "kinetic_energy_and_motion": "O 97%; stretches Al–O"}], "bulk_modulus_GPa": 106, "percent_change_of_axes_for_1_percent_of_volume": {"a": 0.29, "c": 0.42}}, "structure": {"origin_choice": 2, "cell": {"a": 3.521, "c": 8.746}, "sites": [["Cu", "2a", 0.75, 0.25, 0], ["Al", "2c", 0.25, 0.25, 0.4087], ["O", "2b", 0.75, 0.25, 0.5], ["Se", "2c", 0.25, 0.25, 0.7985]], "relaxed_in": "r²SCAN", "starting_structure": "a calculated one from the Open Quantum Materials Database"}, "ground_state": {"method": "r²SCAN", "program": "dft", "energy_above_hull_meV_per_atom": 447, "magnetic_order": "none"}, "notes_on_the_results": {"notes": ["If it's really a metal, free electrons largely hide the infrared lines.", "An imaginary frequency means that in r²SCAN the crystal would distort along that vibration. Moving the atoms along the vibration at 115i cm⁻¹ would lower the space group to Aem2 or Pmn2_1, or further, depending on how its components are combined.", "No shift counts as a value, since the structure is unstable as calculated.", "Its harmonic spectrum, by frozen waves, has a mode of 138i cm⁻¹ at X, so the crystal may distort at 0 K, and all of this is for the undistorted structure."]}, "run_times": {"this_property": ["r²SCAN relaxation in a fixed cell, 5 runs (8 atoms, 784 k-points): from 9 s to 20 s (both of those: 3 steps) on 16 vCPUs (Intel Xeon), summing to 63 s.", "r²SCAN DFPT Γ-point phonons with their ground state, 3 runs (8 atoms, 784 k-points): 4.3 to 8.0 min each on 16 vCPUs (Intel Xeon), summing to 18 min.", "Together these used 5.1 vCPU-hours."]}}